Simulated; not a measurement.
{"formula": "Ti3P2S8", "space_group": "P-3m1", "property": "plasma frequency and Fermi velocity", "method": {"name": "r²SCAN+rVV10", "program": "The DFT code and BoltzTraP2 26.3.1", "known_error": "In our tests on 28 metals, its plasma frequencies missed the measured ones by 13% in the median and were mostly too high, most of all in the magnets Fe and FeSn, at 1.7 and 2.6 times the measured."}, "notes": ["BoltzTraP2 interpolated the bands from 231 irreducible k-points. The sums over the Fermi surface are at 300 K, without spin–orbit coupling. The plasma frequency is Drude's, unscreened. All electrons are taken to have one mean free path λ, which isn't calculated. Correlations that make electrons heavier are left out.", "These are the figures of the magnetic order that is given, and can change much with that order.", "The remaining notes are on the crystal's structure and ground state.", "Without a U, r²SCAN+rVV10 can turn an insulating sulfide or selenide with moments into a metal, as r²SCAN did GaV₄S₈ in our tests, though most such metals had no gap in HSE06 either.", "r²SCAN+rVV10 can give a metal moments that are too large, or that the real one lacks, and can choose the wrong order."], "structure": {"cell": {"a": 6.932, "c": 7.063}, "sites": [["Ti", "3e", 0.5, 0, 0], ["P", "2d", "1/3", "2/3", 0.3465], ["S", "2d", "1/3", "2/3", 0.8092], ["S", "6i", 0.1725, 0.8275, 0.2159]], "relaxed_in": "r²SCAN+rVV10", "starting_structure": "a calculated one from the Open Quantum Materials Database"}, "values": {"plasma_frequency_eV": 1.1, "rms_fermi_velocity_1e5_m_per_s": 2.02, "resistivity_times_mean_free_path_1e-16_ohm_m2": 91.0, "lowest_plasma_frequency_eV": 1.08, "highest_plasma_frequency_eV": 1.12, "resistivity_times_mean_free_path_along_best_axis_1e-16_ohm_m2": 83.0, "resistivity_times_mean_free_path_along_worst_axis_1e-16_ohm_m2": 113, "spin_polarisation_of_current_percent": 100}, "ground_state": {"method": "r²SCAN+rVV10", "program": "dft", "energy_above_hull_meV_per_atom": 128, "magnetic_order": "ferromagnetic"}, "notes_on_the_results": {"notes": ["The plasma frequency is 1.08 eV in the ab plane and 1.12 along c, with a root mean square of 1.10.", "The resistivity times λ is 83.0 × 10⁻¹⁶ Ω m² in the ab plane and 113 along c, with a harmonic mean of 91.0.", "The mean plasma frequency is 1.10 eV for the majority spin and 0.02 eV for the minority spin, which add in squares. In these sums the two spins have 0.25 and 0.00 states per eV and atom. With one relaxation time, the current's spin polarisation is 100%, in favour of the majority spin."]}, "run_times": {"this_property": ["r²SCAN+rVV10 single point with band energies, 5 runs (13 atoms, 384 k-points, spin-polarised): from 17 s (bands at 42 k-points) to 32 s (bands at 320 k-points) on 16 vCPUs (AMD EPYC), summing to 1.9 min.", "BoltzTraP2, band interpolation and Boltzmann transport, 3 runs (13 atoms, 9 bands): from 2 s (100 irreducible k-points) to 3 s (231 irreducible k-points) on 4 vCPUs (AMD EPYC), summing to 8 s.", "Together these used 31 vCPU-minutes."]}}